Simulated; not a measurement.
{"formula": "Cu8SiSe6", "space_group": "Pmn2_1", "property": "point defect", "of": {"defect": "P on Si's site"}, "method": {"name": "r²SCAN supercell at one k-point, searched from several starting structures in PBEsol, corrected for its size, and set against HSE06's band edges", "program": "VASP 6.6.1, with our DFT code for the band edges and the permittivity, and pydefect 0.10.1 for the correction"}, "notes": ["Only the nearest neighbours are listed, so longer bonds may be left out.", "The remaining notes are on the crystal's structure and ground state.", "r²SCAN puts Cu's and Ag's filled d levels too high, so such a compound's gap is typically 0.6 to 1.1 eV too narrow, and can close."], "caution": "Some of these results are doubtful; see the notes after them.", "structure": {"cell": {"a": 7.23, "b": 7.201, "c": 10.213}, "sites": [["Cu", "2a", 0, 0.0866, 0], ["Cu", "2a", 0, 0.2516, 0.442], ["Cu", "4b", 0.2176, 0.601, 0.8134], ["Cu", "4b", 0.1886, 0.6492, 0.1274], ["Cu", "4b", 0.1868, 0.0032, 0.2069], ["Si", "2a", 0, 0.7547, 0.4762], ["Se", "2a", 0, 0.2838, 0.207], ["Se", "2a", 0, 0.5035, 0.6096], ["Se", "2a", 0, 0.7589, 0.9555], ["Se", "2a", 0, 1.0077, 0.6029], ["Se", "4b", 0.2396, 0.2519, 0.8557]], "relaxed_in": "r²SCAN", "starting_structure": "a measured one from the Crystallography Open Database"}, "values": {"host_band_gap_eV": 1.29, "stable_charges": [1, -1], "transition_levels": [{"charges": "+1/-1", "above_valence_band_eV": 0.96, "below_conduction_band_eV": 0.33}], "formation_energy_with_fermi_level_at_valence_band_top_eV": {"+1": 0.29, "0": 1.57, "-1": 2.22}, "formation_energy_with_fermi_level_in_mid_gap_eV": 0.94, "growth_for_these_energies": {"favours_the_defect": "most", "chemical_potentials_from_elements_at_0_K_eV": {"P": -0.37, "Si": -0.97}, "in_equilibrium_with": ["the phases into which the crystal would decompose, in its place", "elemental Cu", "solid Cu₃Se₂ from the Materials Project", "solid Cu₃SiSe₄ from OQMD", "solid Cu₂P from Alexandria"]}}, "ground_state": {"method": "r²SCAN", "program": "our DFT code", "energy_above_hull_meV_per_atom": 74, "magnetic_order": "none"}, "notes_on_the_results": {"notes": ["By its imaginary polar vibration the perfect crystal would distort at 0 K, and these numbers are for the undistorted form.", "Charges from +1 to −1 were calculated, in a supercell of 60 atoms whose images lie 10.2 Å apart. There, at one mean-value k-point, away from Γ, VASP relaxed twelve defect structures with PBEsol, and then, with r²SCAN, the best at each charge that the defect held. A relaxation stops, often at its first step in the second functional, once it is predicted to gain under 4 meV more in the first or 8 meV in the second, and that gain is counted. One that runs out of steps may have up to 50 meV left. The size correction (after Kumagai and Oba) uses a static permittivity taken as 16.4 to 18.5 by axis. In our DFT code's perturbation theory with r²SCAN a polar vibration is imaginary, at 25i cm⁻¹, so the crystal has no static permittivity of its own, and that vibration is taken as real and very soft.", "Aligned by the mean electrostatic potential, HSE06's valence-band top lies 0.61 eV below r²SCAN's, and its conduction-band bottom 0.09 eV above r²SCAN's, whose gap is 0.59 eV with the supercell's settings. Unless it is said below, a deep level stays put while those edges move, so its depth changes by that edge's shift.", "The level (+1/−1) takes more than one electron at once (negative U), and there the charge 0 lies 0.32 eV higher.", "At a charge of +1, it has 4 Se at 2.22 Å, where Si had 4 Se at 2.23 to 2.26 Å. At a charge of −1, it has 3 Se at 2.29 Å and 1 Cu at 2.44 Å, where Si had 4 Se at 2.23 to 2.26 Å (of which 1 Se is now 3.53 Å away), and lies 1.4 Å off the site, and 3 Cu atoms have moved 1.0 to 1.2 Å towards the defect's site.", "These energies put the crystal 74 meV per atom above its competing phases of other formulas, so it is taken as level with them, which narrows the chemical potentials' range or fixes them.", "The following capture's numbers are only for information, and aren't settled, since its level may in truth be shallow. At a charge of −1 the defect can capture a hole from the valence-band top, which frees 0.65 eV. The atoms then move, by 20.9 amu^½ Å in mass-weighted distance, and give 0.12 eV to phonons, so the emission peaks at 0.52 eV. Of that relaxation, 0.04 eV is the correction for the cell's size, mostly for the ions' polarisation beyond it. The motion and its forces are only those within the cell. By the forces that set off that motion, the phonons' mean energy is 13 meV, and so the Huang–Rhys factor is 9.2. That makes the band 0.10 eV wide at half its height in the cold, and 0.19 eV at 300 K. The two states' parabolas cross 0.55 eV up, which is the classical barrier to capture without light. Any error in HSE06's gap passes into these energies. This capture is at the level (0/−1), 0.65 eV above the valence-band top and 0.65 eV below the conduction-band bottom. That isn't among the levels above, since the state at a charge of 0 misses being stable by 0.32 eV where it comes nearest. In that state, with one unpaired electron and 63% of the atoms' spin on one P and three Se, it has 4 Se at 2.25 to 2.32 Å, where Si had 4 Se at 2.23 to 2.26 Å.", "No growth is in equilibrium with so unstable a crystal. Its own atoms' chemical potentials are on average 0.07 eV higher than those that are used, and one element's may be many times that, which would shift the formation energies, but not the levels."], "on_the_method": {"known_error": "Twenty donors' levels were 0.15 eV from measured ones on average, but the seven deeper than 0.1 eV were 0.4 off and the worst 1.4; formation energies were 0.5 eV off for Schottky and Frenkel pairs, nearly all in halides, and a like calculation of neutral oxygen vacancies was 0.8 eV off."}}, "run_times": {"this_property": ["Our DFT code, r²SCAN single point (30 atoms, 24 k-points): 47 s on 4 vCPUs (AMD EPYC).", "Our DFT code, HSE06 single point with band energies (30 atoms, 36 k-points, bands at 2 k-points): 11 min on 32 vCPUs (AMD EPYC).", "Our DFT code, r²SCAN single point with band energies (30 atoms, 32 k-points, bands at 4 k-points): 61 s on 4 vCPUs (AMD EPYC).", "Our DFT code, r²SCAN DFPT Γ-point phonons, permittivity and Born charges with their ground state (30 atoms, 72 k-points, further k-points of its own for the field's response): 12 min on 16 vCPUs (AMD EPYC).", "Our DFT code, r²SCAN DFPT Γ-point phonons with their ground state (30 atoms, 280 k-points): 26 min on 16 vCPUs (AMD EPYC).", "pydefect, finite-size charge corrections, 12 runs: 2 to 3 s each on 4 vCPUs (Intel Xeon), summing to 25 s.", "Its runs, timed or not, include those on the perfect crystal, and any on an element, but not those behind its hull of competing phases."]}}